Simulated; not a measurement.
{"formula": "SrIr2Zn3", "space_group": "P6/mmm", "property": "relaxed structure and formation energy", "method": {"name": "r²SCAN", "program": "our DFT code", "known_error": "On alloys and other crystals with few anions or none in our tests, it missed measured formation enthalpies by 0.05 eV per atom and volumes by 1.5% on average. Its competing phases and elements may have used any of our builds. Put on one zero, their energies agreed within 0.13 meV per atom in nine of ten, but about one magnetic run in fifty ended in another state."}, "notes": ["A learned potential took the relaxation's first steps, and DFT finished it. No distortion of lower symmetry was looked for, except any that an order of spins or orbitals brings, so the crystal may be unstable against one.", "The values with spin–orbit coupling rest on a further run, with no atom moved. All the others leave it out. In our tests on six compounds, our DFT code and VASP differed by 0.01 eV per atom on average in the coupling's effect on the formation energy.", "The hull is built from a list of measured and predicted phases of these elements, in the same method. Most of those were relaxed by a learned potential and then loosely by DFT, which in a few left the potential's cell as it was.", "In our tests the cohesive energies of 22 transition metals missed by 0.4 eV per atom on average, and a compound carries its elements' errors in proportion.", "The states at the Fermi level are averaged over about 0.1 eV.", "A label such as Sr1 counts that element's sites, in the structure's order.", "The formation energy is relative to fcc Sr (ferromagnetic in r²SCAN, unlike the real metal; the moments lower that metal by about 8 meV per Sr atom), fcc Ir and hcp Zn."], "structure": {"cell": {"a": 9.469, "c": 4.128}, "sites": [["Sr", "1a", 0, 0, 0], ["Sr", "2d", "1/3", "2/3", 0.5], ["Ir", "6l", 0.1811, 0.3622, 0], ["Zn", "3f", 0.5, 0, 0], ["Zn", "6k", 0.2941, 0, 0.5]], "relaxed_in": "r²SCAN", "before_relaxation": {"source": "a guess, made by putting other elements into another crystal's structure, and relaxing or resizing it with learned potentials", "space_group": "P6/mmm", "cell": {"a": 9.454, "c": 4.14}, "sites": [["Sr", "1a", 0, 0, 0], ["Sr", "2d", "1/3", "2/3", 0.5], ["Ir", "6l", 0.1811, 0.3622, 0], ["Zn", "3f", 0.5, 0, 0], ["Zn", "6k", 0.2951, 0, 0.5]]}}, "values": {"formation_energy_eV_per_atom": -0.383, "energy_above_hull_meV_per_atom": 0, "cohesive_energy_eV_per_atom": 3.79, "band_gap_eV": 0.0, "states_at_fermi_level_per_eV_per_atom": 0.41, "unenhanced_sommerfeld_coefficient_mJ_per_K2_per_mol_of_atoms": 0.97, "density_g_per_cm3": 10.38, "volume_Å3_per_atom": 17.81, "magnetic_order": "none", "formation_energy_with_spin_orbit_eV_per_atom": -0.368, "band_gap_with_spin_orbit_eV": 0.0, "states_at_fermi_level_with_spin_orbit_per_eV_per_atom": 0.44, "dimensions_of_bonding": 3, "is_polar": false, "nearest_neighbours_Å": {"Ir–Zn": 2.55, "Sr–Ir": 2.97}, "neighbours": {"Sr1": "6 Ir at 2.97 Å and 12 Zn at 3.47 Å", "Sr2": "6 Ir at 3.24 Å and 12 Zn (6 at 3.36 and 6 at 3.43 Å)", "Ir": "6 Zn (4 at 2.55 and 2 at 2.62 Å), 2 Ir at 2.97 Å and 3 Sr (1 at 2.97 and 2 at 3.24 Å)", "Zn1": "4 Ir at 2.62 Å, 4 Zn at 2.84 Å and 4 Sr at 3.43 Å", "Zn2": "4 Ir at 2.55 Å, 4 Zn (2 at 2.78 and 2 at 2.84 Å) and 4 Sr (2 at 3.36 and 2 at 3.47 Å)"}, "lowest_mixture_of_other_formulas": [{"formula": "SrIrZn3", "space_group": "P4/nmm", "share_of_atoms": 0.482, "formation_energy_eV_per_atom": -0.379, "structure_is_from": "OQMD"}, {"formula": "Sr3Ir7Zn2", "space_group": "R-3m", "share_of_atoms": 0.281, "formation_energy_eV_per_atom": -0.36, "structure_is_by_analogy": true}, {"formula": "Ir4Zn9", "space_group": "I4/mmm", "share_of_atoms": 0.237, "formation_energy_eV_per_atom": -0.305, "structure_is_from": "our own calculations"}], "energy_above_that_mixture_meV_per_atom": -27}, "notes_on_the_results": {"notes": ["An estimate puts this formula's other structure higher. It rests on a stored DFT result in our DFT code's r²SCAN+rVV10, shifted by a fit to the scale of our DFT code's r²SCAN. Only the shift depends on a structure that a learned potential relaxed. The nearest is in space group Cmcm, and is estimated to lie about 10 meV per atom higher.", "The relaxed crystal is itself among the listed phases, one built by analogy with a form of LaIr₂Zn₃.", "No lower state came from starting with parallel or opposed spins."]}, "run_times": {"relaxation_and_ground_state": ["The learned potential PET-MAD, first guess at the structure, which DFT may not use (18 atoms): 15 s on 4 vCPUs (Intel Xeon).", "Our DFT code, r²SCAN single point, 8 runs (18 atoms): from 27 s (160 k-points, light settings) to 68 s (144 k-points, spin-polarised, light settings) on 4 vCPUs (Intel Xeon), summing to 6.7 min.", "Our DFT code, r²SCAN single point, 4 runs (spin-polarised, light settings): from 23 s (18 atoms, 144 k-points) to 53 s (36 atoms, 80 k-points) on 16 vCPUs (Intel Xeon), summing to 2.3 min.", "Our DFT code, r²SCAN relaxation, 2 runs (18 atoms, 5 steps): 9 s (144 k-points) and 11 s (324 k-points) on 16 vCPUs (AMD EPYC).", "Our DFT code, r²SCAN single point with band energies (18 atoms, 250 k-points, bands at 92 k-points): 32 s on 16 vCPUs (Intel Xeon).", "Our DFT code, r²SCAN single point with density of states (18 atoms, 63 k-points, 504-point k-mesh for the density of states): 25 s on 16 vCPUs (Intel Xeon).", "Our DFT code, r²SCAN+SOC single point with density of states (18 atoms, 63 k-points, 504-point k-mesh for the density of states): 21 s on 16 vCPUs (AMD EPYC).", "Together these used 91 vCPU-minutes."]}}